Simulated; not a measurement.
{"formula": "MnNiP2", "space_group": "Pmn2_1", "property": "magnetic ground state among collinear orders", "method": {"name": "r²SCAN", "program": "dft", "known_error": "On metals of V to Ni other than oxides and halides in our tests, it told rightly whether a magnet has a net moment or is an antiferromagnet in 82 of 96, made strong magnets' net moments 14% too large on average, and gave moments to 13 of 22 that have no magnetic order. Its competing phases and elements may have used any of our builds. Put on one zero, their energies agreed within 0.13 meV per atom in nine of ten, but about one magnetic run in fifty ended in another state."}, "notes": ["The moments are spins alone, and a site's is that within a sphere whose radius is about 0.4 of its atom's shortest bond.", "Plain r²SCAN's moments in the antiferromagnetic metals that we tested were about right where the measured ones are large, but 1 to 2 μB too high where those are about 2 μB or less. Plain r²SCAN also gives moments, small or large, to many metals that have no magnetic order."], "caution": "Some of these results are doubtful; see the notes after them.", "values": {"magnetic_order": "antiferromagnetic", "kind_of_order_is_decided_in_this_method": true, "net_moment_μB_per_formula_unit": 0.0, "site_moments_μB": {"Mn": [2.1, -2.1], "Ni": [0.05, -0.05]}, "list_of_orders": [{"order": "the ground state's order (spins opposed in none of the Mn–Mn pairs at 3.27 Å, all at 4.18 Å, all at 4.25 Å and none at 5.17 Å)", "energy_meV_per_magnetic_atom": -74}, {"order": "spins opposed in none of the Mn–Mn pairs at 3.27 Å, none at 4.18 Å, all at 4.25 Å and all at 5.17 Å", "energy_meV_per_magnetic_atom": -54}, {"order": "spins opposed in all of the Mn–Mn pairs at 3.27 Å, half at 4.18 Å, half at 4.25 Å and none at 5.17 Å", "energy_meV_per_magnetic_atom": -30}, {"order": "spins opposed in none of the Mn–Mn pairs at 3.27 Å, all at 4.18 Å, none at 4.25 Å and all at 5.17 Å", "energy_meV_per_magnetic_atom": -24}, {"order": "parallel spins", "energy_meV_per_magnetic_atom": 0}]}, "structure": {"cell": {"a": 3.27, "b": 5.165, "c": 5.796}, "sites": [["Mn", "2a", 0, 0.2445, 0], ["Ni", "2a", 0, 0.7439, 0.0943], ["P", "2a", 0, 0.0519, 0.3728], ["P", "2a", 0, 0.5496, 0.7196]], "relaxed_in": "r²SCAN", "starting_structure": "a calculated one from the Open Quantum Materials Database"}, "ground_state": {"method": "r²SCAN", "program": "dft", "energy_above_hull_meV_per_atom": 50}, "notes_on_the_results": {"notes": ["By their coarse meshes of k-points, the list's energies can be several meV off.", "Spins are parallel out to 3.27 Å, and opposed in all of the Mn–Mn pairs at 4.18 Å and in all at 4.25 Å. The spins form alternating (001) layers, 2.9 Å apart.", "This is the lowest state found from 24 collinear starts. The list's distances and energies, per Mn, are from rougher runs with fewer k-points, on one structure close to the final one. With the two compared states relaxed and with the full k-points, this state lies 30 meV per Mn below parallel spins. The list leaves out further states, from −10.3 up."]}}